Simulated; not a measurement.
{"formula": "Sr2ZnSbP", "space_group": "Cmc2_1", "property": "relaxed structure and formation energy", "method": {"name": "r²SCAN+rVV10", "program": "dft", "known_error": "On compounds with a large volume per atom in our tests, it missed measured formation enthalpies by 0.06 eV per atom and volumes by 1.7% on average. Its competing phases and elements may have used any of our builds. Put on one zero, their energies agreed within 0.13 meV per atom in nine of ten, but about one magnetic run in fifty ended in another state."}, "notes": ["A learned potential took the relaxation's first steps, and DFT finished it. No distortion of lower symmetry was looked for, except any that an order of spins or orbitals brings, so the crystal may be unstable against one.", "The values with spin–orbit coupling rest on a further run, with no atom moved. All the others leave it out.", "The hull is built from a list of measured and predicted phases of these elements, in the same method. Most of those were relaxed by a learned potential and then loosely by DFT, which in a few left the potential's cell as it was.", "A label such as Sr1 counts that element's sites, in the structure's order.", "Our list of phases has no other structure of this formula, so none was compared."], "caution": "Some of these results are doubtful; see the notes after them.", "structure": {"cell": {"a": 4.351, "b": 18.385, "c": 7.192}, "sites": [["Sr", "4a", 0, 0.0115, 0], ["Sr", "4a", 0, 0.1925, 0.2413], ["Zn", "4a", 0, 0.3741, 0.0696], ["Sb", "4a", 0, 0.1657, 0.7455], ["P", "4a", 0, 0.4282, 0.7765]], "relaxed_in": "r²SCAN+rVV10", "before_relaxation": {"source": "a calculated one, made by putting other elements into a structure from the Materials Project or the Crystallography Open Database and relaxing it with the learned potential PET-OMat", "space_group": "Cmc2_1", "cell": {"a": 4.39, "b": 18.497, "c": 7.29}, "sites": [["Sr", "4a", 0, 0.0106, 0], ["Sr", "4a", 0, 0.1921, 0.2407], ["Zn", "4a", 0, 0.3732, 0.0669], ["Sb", "4a", 0, 0.1656, 0.7472], ["P", "4a", 0, 0.4282, 0.7751]]}}, "values": {"formation_energy_eV_per_atom": -1.071, "energy_above_hull_meV_per_atom": 0, "cohesive_energy_eV_per_atom": 3.45, "band_gap_eV": 0.35, "gap_is_direct": false, "least_direct_gap_eV": 1.08, "density_g_per_cm3": 4.54, "volume_Å3_per_atom": 28.76, "magnetic_order": "none", "formation_energy_with_spin_orbit_eV_per_atom": -1.07, "band_gap_with_spin_orbit_eV": 0.32, "least_direct_gap_with_spin_orbit_eV": 1.06, "dimensions_of_bonding": 3, "is_polar": true, "nearest_neighbours_Å": {"Zn–P": 2.33, "Zn–Sb": 2.62, "Sr–P": 3.11}, "neighbours": {"Sr1": "4 P (2 at 3.11 and 2 at 3.15 Å), 2 Zn at 3.37 Å and 1 Sb at 3.38 Å [SrP₄, all to one side, with angles of 87, 89, 91 and 170°; 1 more Sb at 3.71 Å]", "Sr2": "2 P at 3.12 Å, 4 Sb (2 at 3.40, 1 at 3.60 and 1 at 3.66 Å) and 3 Zn (2 at 3.44 and 1 at 3.56 Å)", "Zn": "1 P at 2.33 Å and 2 Sb at 2.62 Å", "Sb": "2 Zn at 2.62 Å (112° apart) and 6 Sr at 3.38 to 3.71 Å", "P": "1 Zn at 2.33 Å and 6 Sr (2 at 3.11, 2 at 3.12 and 2 at 3.15 Å)"}, "shortest_distances_of_other_pairs_Å": {"Sr–Sr": 3.62}, "lowest_mixture_of_other_formulas": [{"formula": "Sr2ZnP2", "space_group": "Cmc2_1", "share_of_atoms": 0.5, "formation_energy_eV_per_atom": -1.119, "structure_is_from": "Alexandria"}, {"formula": "Sr2ZnSb2", "space_group": "Ibam", "share_of_atoms": 0.5, "formation_energy_eV_per_atom": -1.017, "structure_is_by_analogy": true}], "energy_above_that_mixture_meV_per_atom": -2}, "notes_on_the_results": {"notes": ["With a gap as narrow as this crystal's, r²SCAN+rVV10 can put the wrong valley lowest, as it does in Ge.", "Through its 4 P, Sr1 shares edges with 6 Sr, and corners with 8 Sr (Sr–P–Sr 130 to 152°). Through its 2 P, Sr2 shares edges with 2 Sr, and corners with 6 Sr (Sr–P–Sr 89 to 152°). That count leaves out Zn and Sb.", "The formation energy is relative to fcc Sr (ferromagnetic in r²SCAN+rVV10, unlike the real metal; the moments lower that metal by about 8 meV per Sr atom), hcp Zn, rhombohedral Sb and black P (measured enthalpies usually start from red P or else from white P, which lies higher).", "No moments survive from a start with parallel spins.", "The band gap is indirect, from Γ to a point near k = (0.49, 0, 0). The least direct gap lies at a point near k = (0, 0.28, 0). Here k is in the reciprocal axes of the conventional cell.", "In r²SCAN+rVV10, a gap as narrow as this crystal's is often half the real one, or less."]}, "run_times": {"relaxation_and_ground_state": ["The learned potential PET-MAD, first guess at the structure, which DFT may not use (10 atoms): 14 s on 4 vCPUs (AMD EPYC).", "r²SCAN+rVV10 single point, 4 runs (10 atoms): from 13 s (48 k-points) to 24 s (160 k-points) on 4 vCPUs (AMD EPYC), summing to 82 s.", "r²SCAN+rVV10 relaxation (10 atoms, 60 k-points, 5 steps): 10 s on 16 vCPUs (AMD EPYC).", "r²SCAN+rVV10 single point with band energies (10 atoms, 120 k-points, bands at 84 k-points): 13 s on 16 vCPUs (AMD EPYC).", "r²SCAN+rVV10 single point with band energies, 3 runs (10 atoms, 120 k-points): from 16 s to 19 s (both of those: bands at 8 k-points) on 4 vCPUs (AMD EPYC), summing to 53 s.", "r²SCAN+rVV10+SOC single point with band energies (10 atoms, 48 k-points, bands at 14 k-points): 17 s on 16 vCPUs (AMD EPYC).", "Together these used 21 vCPU-minutes."]}}